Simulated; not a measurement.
{"formula": "ZrF4", "space_group": "P-1", "property": "phonon spectrum", "method": {"name": "harmonic phonons by finite displacements in r²SCAN", "program": "The DFT code for the forces and phonopy 4.13 for the interpolation, with our own scripts for the force constants and sums", "known_error": "In our tests of r²SCAN on insulators without moments, the highest optical frequency at Γ, without any longitudinal shift, was typically 1.3% from the measured one (91 crystals) and the entropy at 298 K 1.2% (62), with nine in ten within about 6 and 4%, but one soft polar mode was 30% too low."}, "notes": ["The force constants are from frozen waves at 8 distinct wavevectors, on a superlattice that is at least 9 Å across.", "The LO–TO splitting is from Born charges and ε∞ found by perturbation theory with r²SCAN.", "The optical frequencies at Γ are without the shift of the longitudinal modes.", "The sums over the modes are given whether or not the crystal survives to each temperature, and leave out anharmonicity and thermal expansion.", "An instability between the calculated wavevectors could be missed, as could a weak one to a uniform strain.", "The Debye temperature is that of a Debye spectrum with the same mean frequency, and can lie far from the usual one, which rests on the sound waves.", "The dispersion's lines are in the reciprocal axes of the conventional cell, and run from Γ up to the wave that doubles the primitive cell. A point with * is interpolated, which is least sure for the lowest branches, and can make a real mode imaginary. At ζ = 0 the longitudinal modes have their shift for that direction. On a superlattice under 10 Å across, a low mode with * can be off by half or more, as one was in our test of HfVGe.", "Wavevectors q are in the reciprocal axes of the conventional cell.", "The remaining notes are on the crystal's structure and ground state.", "The gap of a halide in r²SCAN is typically 25 to 35% too narrow, by our tests."], "caution": "Some of these results are doubtful; see the notes after them.", "values": {"has_imaginary_modes": null, "highest_frequency_cm-1": 649, "optical_frequencies_at_gamma_cm-1": [70, 142, 150, 166, 177, 178, 220, 237, 238, 239, 261, 269, 276, 290, 319, 332, 375, 376, 389, 392, 429, 471, 482, 487, 504, 531, 618], "highest_longitudinal_frequency_at_gamma_cm-1": 649, "frequencies_at_zone_boundary_cm-1": {"q = (1/2, 1/2, 0)": [19, 103, 111, 114, 155, 157, 168, 169, 181, 197, 201, 251, 255, 263, 270, 297, 299, 319, 347, 363, 364, 389, 443, 450, 484, 500, 509, 540, 562, 595], "q = (0, 1/2, 0)": [28, 92, 98, 122, 140, 158, 174, 180, 190, 191, 237, 237, 248, 261, 276, 282, 305, 315, 346, 347, 357, 390, 442, 465, 488, 505, 512, 517, 571, 623], "q = (1/2, 0, 0)": [37, 80, 115, 145, 147, 163, 166, 176, 193, 215, 230, 245, 246, 250, 258, 286, 289, 312, 347, 380, 385, 391, 406, 434, 467, 489, 503, 545, 604, 630], "q = (0, 0, 1/2)": [44, 61, 121, 126, 141, 142, 156, 162, 186, 187, 228, 231, 258, 267, 270, 278, 298, 321, 327, 376, 379, 394, 402, 470, 479, 509, 529, 535, 542, 606], "q = (1/2, 1/2, 1/2)": [66, 88, 95, 130, 141, 167, 174, 188, 199, 202, 216, 238, 246, 262, 277, 291, 292, 317, 338, 372, 387, 390, 410, 450, 472, 495, 518, 529, 580, 583], "q = (1/2, 0, 1/2)": [78, 116, 124, 147, 151, 157, 174, 178, 190, 208, 225, 228, 235, 255, 268, 280, 280, 316, 367, 379, 381, 392, 409, 442, 477, 500, 506, 512, 594, 605], "q = (0, 1/2, 1/2)": [83, 105, 116, 143, 152, 173, 180, 185, 187, 199, 202, 238, 239, 253, 262, 287, 300, 306, 342, 360, 383, 389, 412, 465, 473, 488, 517, 532, 604, 609]}, "dispersion_cm-1": {"(ζ, 0, 0)": {"ζ = 0": [0, 0, 0, 71, 142, 150, 170, 178, 220, 223, 237, 238, 259, 261, 276, 279, 300, 319, 365, 375, 376, 389, 399, 444, 471, 487, 504, 531, 606, 639], "ζ = 1/4*": [39, 68, 86, 113, 143, 150, 165, 178, 193, 223, 228, 248, 252, 257, 275, 284, 299, 306, 359, 374, 383, 390, 403, 438, 470, 488, 503, 538, 606, 635], "ζ = 1/2": [37, 80, 115, 145, 147, 163, 166, 176, 193, 215, 230, 245, 246, 250, 258, 286, 289, 312, 347, 380, 385, 391, 406, 434, 467, 489, 503, 545, 604, 630]}, "(0, ζ, 0)": {"ζ = 0": [0, 0, 0, 71, 143, 150, 175, 178, 201, 220, 238, 238, 261, 269, 276, 284, 294, 319, 339, 375, 376, 389, 429, 462, 482, 487, 504, 531, 572, 629], "ζ = 1/4*": [32, 61, 78, 98, 146, 157, 166, 179, 207, 209, 222, 240, 249, 260, 284, 286, 293, 322, 335, 363, 366, 385, 447, 462, 480, 497, 507, 526, 571, 627], "ζ = 1/2": [28, 92, 98, 122, 140, 158, 174, 180, 190, 191, 237, 237, 248, 261, 276, 282, 305, 315, 346, 347, 357, 390, 442, 465, 488, 505, 512, 517, 571, 623]}, "(0, 0, ζ)": {"ζ = 0": [0, 0, 0, 74, 144, 150, 174, 178, 185, 220, 237, 238, 242, 261, 272, 276, 292, 319, 332, 375, 378, 389, 406, 461, 482, 487, 504, 531, 585, 622], "ζ = 1/4*": [33, 42, 79, 98, 137, 150, 169, 173, 184, 203, 225, 243, 250, 266, 267, 278, 294, 321, 330, 375, 376, 395, 404, 472, 474, 493, 511, 529, 578, 613], "ζ = 1/2": [44, 61, 121, 126, 141, 142, 156, 162, 186, 187, 228, 231, 258, 267, 270, 278, 298, 321, 327, 376, 379, 394, 402, 470, 479, 509, 529, 535, 542, 606]}}, "density_of_states": {"bin_width_cm-1": 40, "percent_of_modes": [0, 4, 6, 9, 11, 9, 11, 10, 4, 9, 4, 5, 8, 3, 3, 3, 0]}, "mean_frequency_cm-1": 304, "mean_frequency_by_element_cm-1": {"Zr": 241, "F": 319}, "debye_temperature_of_the_mean_frequency_K": 583, "widest_gap_cm-1": 0, "zero_point_energy_meV_per_atom": 56.5, "vibrational_free_energy_meV_per_atom": {"50 K": 56, "100 K": 55, "200 K": 44, "298 K": 26, "600 K": -68, "1000 K": -251}, "vibrational_entropy_J_per_K_mol_atoms": {"50 K": 1.4, "100 K": 5.3, "200 K": 14.2, "298 K": 21.7, "600 K": 37.3, "1000 K": 49.6}, "isochoric_heat_capacity_J_per_K_mol_atoms": {"50 K": 3.0, "100 K": 8.9, "200 K": 16.9, "298 K": 20.4, "600 K": 23.6, "1000 K": 24.5}, "isochoric_specific_heat_at_298_K_J_per_g_K": 0.611, "mean_on_site_force_constant_N_per_m": {"Zr": 420, "F": 139}, "rms_displacement_along_one_axis_at_298_K_Å": null, "rms_displacement_along_one_axis_at_0_K_Å": null, "rms_displacement_by_axis_at_298_K_Å": null}, "measured": ["Measured on ZrF4 (monoclinic, C2/c): heat capacity 103.7 J/(mol K) (298 K).", "Measured on ZrF4 (C2/c): heat capacity 103 J/(mol K).", "Measured on ZrF4 (C2/c): heat capacity 103.4 J/(mol K) (298 K).", "Measured on ZrF4 (C2/c): standard entropy 104.6 J/(mol K) (298.15 K, evaluated compilation).", "Measured on ZrF4 (C2/c): standard entropy 105 J/(mol K) (298 K).", "Measured on ZrF4 (α): standard entropy 25.024 cal/(mol K) (298 K)."], "structure": {"cell": {"a": 4.914, "b": 5.411, "c": 5.541, "alpha": 63.64, "beta": 70.2, "gamma": 83.46}, "sites": [["Zr", "2i", 0.2415, 0.2388, 0.0737], ["F", "1a", 0, 0, 0], ["F", "1b", 0, 0, 0.5], ["F", "2i", 0.0266, 0.4922, 0.7813], ["F", "2i", 0.4323, 0.8235, 0.235], ["F", "2i", 0.469, 0.672, 0.7853]], "relaxed_in": "r²SCAN", "starting_structure": "a calculated one from the Alexandria database"}, "ground_state": {"method": "r²SCAN", "program": "dft", "energy_above_hull_meV_per_atom": 45, "magnetic_order": "none"}, "notes_on_the_results": {"notes": ["The zone's boundary is listed only where a wave doubles the cell. The softest mode there has 72% of its kinetic energy on F and 28% on Zr. F moves furthest.", "The spectrum has no gap wider than 6 cm⁻¹.", "A mode at Γ or on the zone's boundary is too soft, beside the calculation's noise, to be sure of its frequency or that it's real, so the displacements are unsettled and may be far off, and the sums at 50 to 200 K are less sure than the rest.", "The remaining notes are on the crystal's structure and ground state.", "The crystal lies 45 meV per atom above another structure of this formula, a measured one (COD 2019609) in space group P2_1/c."]}, "run_times": {"this_property": ["r²SCAN single point, 151 runs: from 7 s (10 atoms, 96 k-points) to 35 s (20 atoms, 48 k-points) on 4 vCPUs, summing to 60 min.", "r²SCAN DFPT permittivity and Born charges with their ground state (10 atoms, 80 k-points, further k-points of its own for the field's response): 9 s on 16 vCPUs (Intel Xeon).", "phonopy, phonon spectrum and thermal properties from given force constants (10 atoms): 5 s on 4 vCPUs (AMD EPYC).", "phonopy, phonon density of states from given force constants (10 atoms): 3 s on 4 vCPUs (AMD EPYC).", "phonopy, phonon dispersion from given force constants (10 atoms): 1 s on 4 vCPUs (AMD EPYC).", "Together these used 4.1 vCPU-hours."]}}